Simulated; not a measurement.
{"what": "The passage of one He atom from the gas through graphene with a single C vacancy.", "series": ["Gases through graphene with a single C vacancy (the gas changes)", "He through openings in graphene (the opening changes)"], "method": "Plane-wave PAW DFT in VASP 6.6.1, with Gaussian smearing of 0.05 eV, and a correction of the energy for the cell's dipole. Structures, and every value that names no other method, are from r²SCAN+rVV10 on a shifted 2×2 k-mesh, at its own lattice constant. Structures, paths and vibrations are on quicker settings (450 eV, coarser grids and softer datasets), and the values under energies are single points at 500 eV. At each minimum and top the next lower total moment was tried too. So was the next higher, if the free guest and the empty sheet have that much, if moments were opposed, or if the gap for turning a spin was under 1.2 eV. Where a low-lying state had two or more unpaired electrons on separate atoms, one start with those opposed was tried as well. The values of HSE06+D3(BJ), rev-vdW-DF2, RPBE+D3(0) are single points at those structures, from r²SCAN+rVV10's lowest spin state and any of another total within 0.4 eV, and not their own minima or saddles. HSE06's coarse exchange grid moves a helium atom's energy with its place, so each of its values counts from the lone atom at that same place. D3 is added by the library dftd3, with no three-body term. Each value under energies includes the change that r²SCAN+rVV10 gave on a shifted 4×4 k-mesh. The periodic cell is neutral, with one guest, and the sheet free-standing, with no substrate or field. Spin is collinear, with no spin–orbit coupling. Energies are static, with no zero-point or thermal terms, except where they say so.", "search": "The learned potential PET-MAD-S 1.6 proposed the structures. It relaxed the gas from 36 random places and turns within the sheet, each at a fixed height and within 1.9 Å of the defect's middle, and from ten above it. From 2 of the lowest of those in which the gas and the sheet stayed whole, it pulled the gas out to both sides, which gave 2 whole ways through. r²SCAN+rVV10 followed the lowest 2 unlike ones from end to end, by our own optimiser: each image was relaxed across the path, with a spring to its proposed place, and the saddles of any highest humps were then converged with no spring. A saddle's order was tested only in the gas's own vibrations. Minima were relaxed in r²SCAN+rVV10 with every atom free and the cell fixed. No way was tried on which the gas comes out in pieces or changes atoms with the sheet, and reactions weren't searched for, so a lower route or minimum may exist.", "lab_check": "This kind missed four of its five marks against measurements, in r²SCAN+rVV10, one of them only for want of two rates. The barriers out of bilayer silica's cage for Ar, Kr and Xe are 1% under, 11% over and 22% over those that we infer from release temperatures on Ru (Zhong et al., Adv. Funct. Mater. 29, 1806583), so their rise from Ar to Xe is 57% too steep. Ten wells on graphene are 19% deeper in all than values scaled from graphite's, and neon's twice as deep. Three wells' heights are within 4%. Of twelve measured limits on rates through perfect sheets, ten are met, and for two we have no rate. We found no measured barrier for a known vacancy, boundary or hole, so those are unchecked.", "known_errors": "The search can miss a lower path or minimum. Eight random cases were searched again, harder and from another seed: seven gave the same within 2 meV, and one a top 16% higher. In cells 1.8 times as large, three cases on graphene and h-BN had tops and wells within 7%. The other functionals are at the main one's lattice constant, so part of their spread is strain. In graphene and h-BN, RPBE gains about 0.8 eV for each Å by which the sheet's bonds lengthen in all, which can be most of a low barrier, and rev-vdW-DF2 a third of that. On the chalcogenides that turns the relaxations' noise into up to 0.01 eV, or all of helium's well. ", "definitions": "Energies count from the free, relaxed gas and the empty sheet, unless they say otherwise. The path runs from above the sheet to below it. A height is that of the gas's centre of mass over the sheet's middle plane, as that lies about the opening. A well is a minimum in which the gas is whole, and none of its atoms lies within 1.2 times their covalent radii's sum of one of the sheet's. A minimum that fails that test counts as bonded, but for a noble gas's. The energy that is simply called the well's is that of the lowest before the path's first hump, or where the faces are alike, of any deeper one after its last, whose mirror image would come first. One within the opening is any between the first and last humps, and can lie outside the sheet. The contacts are the shortest, and the tightest for the atoms' covalent radii, and needn't be whole shells. An element's widening is the mean move, away from the gas and within the sheet's plane, of its atom that is nearest to the gas and any up to 0.3 Å further.", "empty_sheet": {"cell": "C71", "lattice_constant_A": 2.456, "faces_are_alike": true, "widest_straight_channel_radius_to_the_nuclei_A": 1.4, "buckling_A": 0.0, "cell_moment_muB": {"r²SCAN+rVV10": 2.0, "HSE06+D3(BJ)": 2.0, "rev-vdW-DF2": 1.85, "RPBE+D3(0)": 1.96}, "about": "It was relaxed from the lowest form that an earlier search, in our DFT code, had found from starts near the plain cut. One whose atoms have hopped to other sites could be lower.", "largest_move_as_the_opening_relaxed_A": 0.2}, "free_gas": {"moment_muB": 0}, "outcome": "In r²SCAN+rVV10 the cell's moment at the top isn't that of the empty sheet and the free gas, so the top and any rate assume that the spin changes freely on the way.", "energies": {"top_over_the_free_gas_eV": {"r²SCAN+rVV10": 3.56, "HSE06+D3(BJ)": 3.43, "rev-vdW-DF2": 3.36, "RPBE+D3(0)": 3.57}, "well_over_the_free_gas_eV": {"r²SCAN+rVV10": -0.013, "HSE06+D3(BJ)": -0.019, "rev-vdW-DF2": -0.018, "RPBE+D3(0)": -0.023}, "top_over_the_well_eV": {"r²SCAN+rVV10": 3.57, "HSE06+D3(BJ)": 3.45, "rev-vdW-DF2": 3.37, "RPBE+D3(0)": 3.59}}, "agreement": {"top_over_the_free_gas": "The 4 functionals span 0.21 eV (6% of r²SCAN+rVV10's value), and agree on the sign.", "well_over_the_free_gas": "The 4 functionals span 0.010 eV (77% of r²SCAN+rVV10's value), and agree on the sign."}, "with_tighter_settings": {"about": "r²SCAN+rVV10's energies over the free guest and the empty sheet, in eV, repeated at 600 eV with a finer grid and most metals' harder datasets, both without the finer k-mesh.", "well_before_the_top": {"usual": -0.012, "tighter": -0.012}, "top_of_the_path": {"usual": 3.55, "tighter": 3.543}}, "the_gas's_vibrations_per_cm": {"about": "Harmonic, with the sheet held still, and negative where imaginary. Those under about 100 are within the noise.", "at_the_top": [781, 1493], "along_the_path": -323}, "what_zero_point_energy_would_add_to_the_top_eV": 0.141, "rates": {"about": "Passages a second through one opening, from the gas at 1 bar, by harmonic transition-state theory with no tunnelling: the prefactor times exp(−top/kT). The prefactor has the ideal gas's free energy, and its vibrations and zero-point energy, free and at the top, with the sheet held still and soft or imaginary modes taken as at least 50 cm⁻¹. It counts one saddle, however many alike there are, and assumes that the opening is empty, so it's rough, by a factor of ten or more. A method whose rate would exceed that at which the gas arrives at the channel is left out.", "at_25_C": {"the_gas's_entropy_J_per_mol_K": 126, "log10_of_arrivals_per_s": 8.7, "log10_of_the_prefactor_per_s": 4.9, "log10_of_the_rate_per_s": {"r²SCAN+rVV10": -55.3, "HSE06+D3(BJ)": -53.1, "rev-vdW-DF2": -51.9, "RPBE+D3(0)": -55.4}, "spread_in_decades": 3.5}, "at_400_C": {"the_gas's_entropy_J_per_mol_K": 143, "log10_of_arrivals_per_s": 8.5, "log10_of_the_prefactor_per_s": 5.8, "log10_of_the_rate_per_s": {"r²SCAN+rVV10": -20.8, "HSE06+D3(BJ)": -19.9, "rev-vdW-DF2": -19.3, "RPBE+D3(0)": -20.9}, "spread_in_decades": 1.6}}, "well_before_the_top": {"height_A": 3.09, "from_the_axis_A": 0.58, "closest_contacts_A": ["He to C 3.26", "He to C 3.51", "He to C 3.53"], "bader_charge_e": 0.0, "largest_move_of_a_sheet_atom_A": 0.02, "cell_moment_muB": {"r²SCAN+rVV10": 2.0, "HSE06+D3(BJ)": 2.0, "rev-vdW-DF2": 1.86, "RPBE+D3(0)": 1.96}}, "top_of_the_path": {"height_A": 0.03, "from_the_axis_A": 0.67, "closest_contacts_A": ["He to C 1.14"], "bader_charge_e": -0.05, "widening_A": {"C": 0.18}, "largest_move_of_a_sheet_atom_A": 0.51, "cell_moment_muB": 0, "energy_of_deforming_the_sheet_alone_eV": 0.5}, "path": {"about": "In r²SCAN+rVV10 on the quicker settings and the coarser mesh, with the smearing's entropy. Here energies count from the first image, in which the gas is already near the sheet, at about -0.01 eV from the free gas. The images include the saddles that were climbed. The others are only roughly relaxed, on springs, and can lie a few per cent over those. Of two humps that mirror each other only one was climbed.", "images_height_A": [3.0, 2.48, 1.97, 1.43, 0.91, 0.5, 0.03, -0.56, -0.97, -1.45, -1.99, -2.48, -3.0], "images_eV": [0.0, 0.03, 0.18, 0.72, 2.13, 3.38, 3.59, 2.97, 1.86, 0.7, 0.17, 0.03, 0.0], "images_cell_moment_muB": [2.0, 2.0, 2.0, 2.0, 0.0, 0.0, 0.0, 0.0, 0.0, 2.0, 2.0, 2.0, 2.0], "saddles": [{"height_A": 0.03, "eV": 3.59}], "other_paths_tops_eV": [3.6]}, "structures": {"about": "Cartesian positions in Å, from r²SCAN+rVV10, of the guest and then of 24 of the sheet's atoms about its way.", "cell": [[14.737, 0.0, 0.0], [-7.368, 12.762, 0.0], [0.0, 0.0, 14.0]], "empty": ["C 1.19 -0.51 0.00", "C -1.14 1.99 0.00", "C 0.15 1.28 0.00", "C -1.18 3.46 0.00", "C 1.15 -1.98 0.00", "C 2.40 -2.75 0.00", "C 2.46 0.05 0.00", "C 3.68 -0.68 0.00", "C 1.28 2.10 0.00", "C 2.53 1.46 0.00", "C 0.02 4.22 0.00", "C 1.25 3.53 0.00", "C 3.66 -2.09 0.00", "C 3.73 2.15 0.00", "C -3.73 -0.74 0.00", "C -3.72 -2.15 0.00", "C -2.50 -2.86 0.00", "C -2.50 -0.04 0.00", "C -1.37 -0.79 0.00", "C -3.65 2.10 0.00", "C -2.43 1.38 0.00", "C 0.00 -4.21 0.00", "C -1.28 -2.15 0.00", "C -0.02 -2.80 0.00"], "well_before_the_top": ["He -0.49 -0.32 3.08", "C 1.19 -0.51 0.00", "C -1.13 1.99 0.00", "C 0.15 1.28 0.00", "C -1.18 3.46 0.00", "C 1.15 -1.98 0.00", "C 2.40 -2.75 0.00", "C 2.46 0.05 0.00", "C 3.68 -0.68 0.00", "C 1.28 2.10 0.00", "C 2.53 1.46 0.01", "C 0.02 4.22 0.00", "C 1.25 3.53 0.00", "C 3.66 -2.09 0.00", "C 3.73 2.15 0.01", "C -3.73 -0.74 -0.01", "C -3.73 -2.15 -0.01", "C -2.50 -2.86 -0.01", "C -2.50 -0.04 -0.01", "C -1.37 -0.79 -0.02", "C -3.65 2.10 0.00", "C -2.43 1.38 -0.01", "C 0.00 -4.21 0.00", "C -1.28 -2.15 -0.01", "C -0.02 -2.80 -0.01"], "top_of_the_path": ["He -0.58 -0.33 0.12", "C 1.26 -0.51 0.00", "C -1.13 1.99 0.04", "C 0.19 1.35 0.00", "C -1.17 3.46 -0.02", "C 1.15 -1.97 0.03", "C 2.41 -2.75 -0.02", "C 2.50 0.07 -0.08", "C 3.70 -0.68 -0.09", "C 1.31 2.13 -0.08", "C 2.56 1.48 -0.12", "C 0.02 4.22 -0.06", "C 1.27 3.55 -0.09", "C 3.66 -2.09 -0.06", "C 3.75 2.17 -0.14", "C -3.77 -0.74 0.22", "C -3.75 -2.16 0.20", "C -2.53 -2.90 0.22", "C -2.57 -0.03 0.27", "C -1.52 -0.88 0.47", "C -3.65 2.10 0.05", "C -2.43 1.37 0.12", "C -0.01 -4.22 0.05", "C -1.31 -2.21 0.27", "C -0.03 -2.79 0.12"]}, "run_times": ["r²SCAN+rVV10 relaxations of the perfect sheet's unit in VASP, at eight lattice constants (2 atoms): 292 s on 8 vCPUs (AMD EPYC).", "r²SCAN+rVV10 relaxation in VASP, with any trials of other spin states, 4 runs (71 to 72 atoms): 6,099 to 10,787 s each on 16 vCPUs (AMD EPYC, Intel Xeon).", "a search for resting places and paths, by the learned potential PET-MAD-S 1.6 (72 atoms): 387 s on 8 vCPUs (AMD EPYC).", "r²SCAN+rVV10 relaxation of one image across its path, in VASP, 26 runs (72 atoms): 751 to 4,118 s each on 16 vCPUs (AMD EPYC, Intel Xeon).", "r²SCAN+rVV10 search for a saddle in VASP, with the guest's vibrations and any trials of other spin states there, 2 runs (72 atoms): 3,847 to 5,989 s each on 16 vCPUs (AMD EPYC).", "single points in VASP, with any trials of other spin states, by r²SCAN+rVV10, rev-vdW-DF2, RPBE+D3(0), 3 runs (71 to 72 atoms): 4,829 to 10,283 s each on 16 vCPUs (AMD EPYC, Intel Xeon).", "single points in VASP, with any trials of other spin states, by r²SCAN+rVV10, HSE06+D3(BJ), 3 runs (71 to 72 atoms): 1,467 to 6,389 s each on 32 vCPUs (AMD EPYC, Intel Xeon).", "single points in VASP, with any trials of other spin states, by r²SCAN+rVV10, 4 runs (1 to 72 atoms): 74 to 1,225 s each on 32 vCPUs (AMD EPYC, Intel Xeon).", "single points in VASP, with any trials of other spin states, by r²SCAN+rVV10, HSE06+D3(BJ), 3 runs (1 atoms): 85 to 97 s each on 8 vCPUs (AMD EPYC).", "single points in VASP, with any trials of other spin states, by r²SCAN+rVV10 (71 atoms): 1,888 s on 16 vCPUs (AMD EPYC).", "single points in VASP, with any trials of other spin states, by r²SCAN+rVV10, rev-vdW-DF2, RPBE+D3(0) (1 atoms): 152 s on 8 vCPUs (AMD EPYC).", "single points in VASP, with any trials of other spin states, by r²SCAN+rVV10 (1 atoms): 49 s on 8 vCPUs (AMD EPYC)."]}